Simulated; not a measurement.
{"formula": "SrCaGa2Si2", "space_group": "P6_3/mmc", "property": "orbital make-up of the electronic states", "method": {"name": "r²SCAN, with Löwdin's projections of the states", "program": "our DFT code", "known_error": "In our tests on 61 crystals, our DFT code and VASP agreed within 0.05 eV on a centre and 1 point on a share nine times in ten, but another choice of orbitals often changes a share by 10 to 60% of itself, and typically moves a centre by 0.1 eV, or by 0.3 for an early metal's d and 0.7 for a metal's p."}, "notes": ["Our DFT code projects the states on free atoms' orbitals, made orthogonal by Löwdin's method, and our own script averages over energy, so counts and shares are approximate.", "A shell's centre is the mean energy of the middle 80% of its filled states, over all its element's atoms, and its marks are the means around their 10% and 90% points. Its count includes its share of the bonds, so a formally empty shell has one too.", "Energies are from the Fermi level, and states are counted down to −17 eV. A shell may have gaps between its marks, so its centre is a mean and needn't be a level. Weight in a distant band can pull a mark far out, and the centre too.", "Densities of states are of both spins, and are converged to about 5%, except beside narrow peaks and in dips. Those at the Fermi level are averaged over about 0.1 eV, so beside a steep edge they take in its tail.", "The rest of the states lies in shells that aren't named, such as most elements' outer s, or in no orbital, as between the atoms. Most metals' empty p shells aren't projected on, so their neighbours' counts and shares take in part of that weight.", "The empty d shells of Sr and Ca are projected on for the shares, and not for the counts.", "The d shells of Sr and Ca are wide enough to take in part of the neighbours' states, so their weight at the Fermi level can be too high."], "structure": {"cell": {"a": 4.138, "c": 18.377}, "sites": [["Sr", "2b", 0, 0, 0.25], ["Ca", "2a", 0, 0, 0], ["Ga", "4f", "1/3", "2/3", 0.1272], ["Si", "4f", "1/3", "2/3", 0.6136]], "relaxed_in": "r²SCAN", "starting_structure": "a calculated one from the Open Quantum Materials Database"}, "values": {"filled_shells": {"Ga 4s": {"electrons_per_atom": 1.1, "centre_eV": -7.75, "lower_mark_eV": -10.4, "upper_mark_eV": -3.9}, "Ga 4p": {"electrons_per_atom": 2.7, "centre_eV": -3.44, "lower_mark_eV": -8.6, "upper_mark_eV": -0.7}, "Si 3p": {"electrons_per_atom": 3.3, "centre_eV": -3.29, "lower_mark_eV": -7.2, "upper_mark_eV": -1.4}}, "states_at_the_fermi_level_per_eV_per_atom": 0.34, "mean_states_per_eV_per_atom_in_ranges_from_the_fermi_level": {"−1.5 to 0 eV": 0.24, "−0.3 to 0 eV": 0.33, "0 to 0.3 eV": 0.37, "0 to 1.5 eV": 0.4}, "shares_at_the_fermi_level_percent": {"Sr 4d": 26, "Ga 4p": 24, "Ca 3d": 22, "Si 3p": 17, "Ga 4s": 3, "the rest": 8}, "states_at_the_fermi_level_per_eV_per_atom_of_its_element": {"Sr 4d": 0.53, "Ca 3d": 0.46, "Ga 4s": 0.028, "Ga 4p": 0.24, "Si 3p": 0.18}}, "ground_state": {"method": "r²SCAN", "program": "our DFT code", "energy_above_hull_meV_per_atom": 7, "magnetic_order": "none"}, "notes_on_the_results": {"notes": ["Within 1.5 eV of the Fermi level the density of states, per eV and atom and averaged over about 0.1 eV, is highest (0.55) at the upper end of that range. Within 1.5 eV of the Fermi level it is lowest (0.14) at −1.40 eV."]}, "run_times": {"this_property": ["Our DFT code, r²SCAN single point with density of states, 2 runs (12 atoms, 300 k-points, 1,296-point k-mesh for the density of states): 17 s each on 16 vCPUs (AMD EPYC).", "Of these, the runs added for the analysis of the shells (methods run: r²SCAN) used 4.5 vCPU-minutes.", "Of these, the runs added for the analysis of the Fermi level (methods run: r²SCAN) used 4.5 vCPU-minutes.", "A calculation may also rest on runs that weren't added for it."]}}